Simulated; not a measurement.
{"formula": "Ba2Hf3O8", "space_group": "C2/m", "property": "infrared spectrum", "method": {"name": "r²SCAN, from the harmonic vibrations at Γ and the Born charges", "program": "dft", "known_error": "In our tests of r²SCAN on 200 measured infrared and Raman lines of 41 crystals, half of the frequencies were within 1.6% and nine in ten within 7%, soft ones worst, but no intensity was compared with a measurement."}, "notes": ["By symmetry, the optical modes are 10Ag + 8Bg, seen in Raman spectra alone; and 7Au + 11Bu, seen in infrared spectra alone.", "Only a few kinds of bond are examined in naming a mode's motion, so it may also stretch others.", "The lines are at their harmonic, transverse frequencies. Stability away from Γ wasn't calculated. Intensities are areas, averaged over directions and for a mole of the formula as it's written. A relative one has the largest as 100, and is null where symmetry forbids the line. Brackets give the direction of the field that is absorbed. Only the main shares of the kinetic energy are given.", "The values leave out spin–orbit coupling.", "The remaining notes are on the crystal's structure and ground state.", "The gap in r²SCAN is typically 20 to 30% too narrow, by our tests."], "caution": "Some of these results are doubtful; see the notes after them.", "values": {"infrared_active_lines": 18, "strongest_line_cm-1": 271, "its_intensity_km_per_mol": 2272, "total_intensity_km_per_mol": 11115, "highest_polar_longitudinal_frequency_cm-1": 643, "lines": [{"frequency_cm-1": 84, "symmetry": "Bg", "relative_intensity": null, "raman_active": true, "kinetic_energy": "Hf 63%, Ba 33%"}, {"frequency_cm-1": 92, "symmetry": "Au (∥ b)", "relative_intensity": 0, "raman_active": false, "kinetic_energy": "Ba 52%, Hf 46%"}, {"frequency_cm-1": 97, "symmetry": "Bu (⊥ b)", "relative_intensity": 0, "raman_active": false, "kinetic_energy": "Hf 82%"}, {"frequency_cm-1": 105, "symmetry": "Bu (⊥ b)", "relative_intensity": 0, "raman_active": false, "kinetic_energy": "Ba 58%, Hf 40%"}, {"frequency_cm-1": 106, "symmetry": "Ag", "relative_intensity": null, "raman_active": true, "kinetic_energy": "Ba 98%"}, {"frequency_cm-1": 111, "symmetry": "Ag", "relative_intensity": null, "raman_active": true, "kinetic_energy": "Ba 98%"}, {"frequency_cm-1": 117, "symmetry": "Bg", "relative_intensity": null, "raman_active": true, "kinetic_energy": "Hf 58%, Ba 39%"}, {"frequency_cm-1": 134, "symmetry": "Bu (⊥ b)", "relative_intensity": 17, "raman_active": false, "kinetic_energy": "Ba 66%, Hf 17%, O 17%"}, {"frequency_cm-1": 142, "symmetry": "Au (∥ b)", "relative_intensity": 17, "raman_active": false, "kinetic_energy": "Hf 70%, Ba 17%"}, {"frequency_cm-1": 163, "symmetry": "Bg", "relative_intensity": null, "raman_active": true, "kinetic_energy": "Hf 52%, O 25%, Ba 23%"}, {"frequency_cm-1": 205, "symmetry": "Bg", "relative_intensity": null, "raman_active": true, "kinetic_energy": "O 77%, Hf 20%"}, {"frequency_cm-1": 216, "symmetry": "Bu (⊥ b)", "relative_intensity": 23, "raman_active": false, "kinetic_energy": "Hf 80%, O 20%"}, {"frequency_cm-1": 224, "symmetry": "Ag", "relative_intensity": null, "raman_active": true, "kinetic_energy": "O 68%, Hf 31%"}, {"frequency_cm-1": 240, "symmetry": "Ag", "relative_intensity": null, "raman_active": true, "kinetic_energy": "Hf 62%, O 36%"}, {"frequency_cm-1": 255, "symmetry": "Au (∥ b)", "relative_intensity": 35, "raman_active": false, "kinetic_energy": "O 93%", "motion": "stretches Hf–O"}, {"frequency_cm-1": 267, "symmetry": "Bu (⊥ b)", "relative_intensity": 78, "raman_active": false, "kinetic_energy": "O 82%, Hf 18%"}, {"frequency_cm-1": 271, "symmetry": "Au (∥ b)", "relative_intensity": 100, "raman_active": false, "kinetic_energy": "O 85%"}, {"frequency_cm-1": 297, "symmetry": "Bu (⊥ b)", "relative_intensity": 10, "raman_active": false, "kinetic_energy": "O 83%"}, {"frequency_cm-1": 315, "symmetry": "Bu (⊥ b)", "relative_intensity": 19, "raman_active": false, "kinetic_energy": "O 87%", "motion": "stretches Hf–O"}, {"frequency_cm-1": 335, "symmetry": "Bg", "relative_intensity": null, "raman_active": true, "kinetic_energy": "O 97%", "motion": "stretches Hf–O"}, {"frequency_cm-1": 347, "symmetry": "Ag", "relative_intensity": null, "raman_active": true, "kinetic_energy": "O 98%"}, {"frequency_cm-1": 400, "symmetry": "Ag", "relative_intensity": null, "raman_active": true, "kinetic_energy": "O 100%", "motion": "stretches Hf–O"}, {"frequency_cm-1": 418, "symmetry": "Bu (⊥ b)", "relative_intensity": 100, "raman_active": false, "kinetic_energy": "O 85%", "motion": "stretches Hf–O"}, {"frequency_cm-1": 427, "symmetry": "Bg", "relative_intensity": null, "raman_active": true, "kinetic_energy": "O 97%", "motion": "stretches Hf–O"}, {"frequency_cm-1": 445, "symmetry": "Au (∥ b)", "relative_intensity": 32, "raman_active": false, "kinetic_energy": "O 98%", "motion": "stretches Hf–O"}, {"frequency_cm-1": 453, "symmetry": "Bg", "relative_intensity": null, "raman_active": true, "kinetic_energy": "O 98%", "motion": "stretches Hf–O"}, {"frequency_cm-1": 455, "symmetry": "Bu (⊥ b)", "relative_intensity": 6, "raman_active": false, "kinetic_energy": "O 99%", "motion": "stretches Hf–O"}, {"frequency_cm-1": 472, "symmetry": "Au (∥ b)", "relative_intensity": 2, "raman_active": false, "kinetic_energy": "O 97%", "motion": "stretches Hf–O"}, {"frequency_cm-1": 489, "symmetry": "Bu (⊥ b)", "relative_intensity": 37, "raman_active": false, "kinetic_energy": "O 92%", "motion": "stretches Hf–O"}, {"frequency_cm-1": 492, "symmetry": "Ag", "relative_intensity": null, "raman_active": true, "kinetic_energy": "O 100%", "motion": "stretches Hf–O"}, {"frequency_cm-1": 513, "symmetry": "Bg", "relative_intensity": null, "raman_active": true, "kinetic_energy": "O 99%", "motion": "stretches Hf–O"}, {"frequency_cm-1": 544, "symmetry": "Ag", "relative_intensity": null, "raman_active": true, "kinetic_energy": "O 99%", "motion": "stretches Hf–O"}, {"frequency_cm-1": 556, "symmetry": "Bu (⊥ b)", "relative_intensity": 10, "raman_active": false, "kinetic_energy": "O 99%", "motion": "stretches Hf–O"}, {"frequency_cm-1": 624, "symmetry": "Au (∥ b)", "relative_intensity": 3, "raman_active": false, "kinetic_energy": "O 99%", "motion": "stretches Hf–O"}, {"frequency_cm-1": 639, "symmetry": "Ag", "relative_intensity": null, "raman_active": true, "kinetic_energy": "O 100%", "motion": "stretches Hf–O"}, {"frequency_cm-1": 665, "symmetry": "Ag", "relative_intensity": null, "raman_active": true, "kinetic_energy": "O 100%", "motion": "stretches Hf–O"}]}, "structure": {"cell": {"a": 12.556, "b": 6.561, "c": 5.521, "beta": 110.33}, "sites": [["Ba", "4i", 0.2811, 0, 0.8343], ["Hf", "2a", 0, 0, 0], ["Hf", "4h", 0, 0.2616, 0.5], ["O", "4i", 0.0907, 0, 0.402], ["O", "4i", 0.3995, 0, 0.5268], ["O", "8j", 0.0947, 0.2153, 0.8855]], "relaxed_in": "r²SCAN", "starting_structure": "a calculated one from the Alexandria database"}, "ground_state": {"method": "r²SCAN", "program": "dft", "energy_above_hull_meV_per_atom": 104, "magnetic_order": "none"}, "notes_on_the_results": {"notes": ["The second strongest line, at 418 cm⁻¹, is 100% as strong as the strongest, so a small error could make them change places.", "The Born charges, as means over directions and each element's atoms, are 2.79 for Ba, 4.70 for Hf and −2.46 for O. A line's dipole needn't follow from the mean Born charges, since their principal values run from 2.42 to 3.51 for Ba, from 2.98 to 6.96 for Hf and from −3.39 to −1.20 for O."]}, "run_times": {"this_property": ["r²SCAN DFPT Γ-point phonons, permittivity and Born charges with their ground state (13 atoms, 48 k-points, further k-points of its own for the field's response): 4 s on one H100 GPU."]}}